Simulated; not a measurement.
{"capacitor": "A film of polar (Pca2₁) Hf₀.₅Zr₀.₅O₂ (001), 8 cation planes thick, at the polar bulk's lattice, between N-ended TaN(111) electrodes", "model": "It's a periodic stack at 0 K, which starts as one domain with abrupt, coherent interfaces, though the search may move their outermost anions. One slab of the electrode joins the film's top to the next image's bottom, which shorts the capacitor. The cell's area is 79.2 Å², each plane has 6 of the film's cations, and the electrodes are strained onto it. The alloy is one ordered arrangement, with the same composition in every layer, so its gap can differ from a random alloy's. Unless a change is named, the film starts stoichiometric, with each face ending in half of a plane of O, one for each outermost cation. Polarisation is counted from the cubic fluorite's, with every O kept between its two planes of cations.", "method": "Plane-wave PAW DFT in VASP 6.6.1 at 520 eV, with 2 irreducible k-points, Gaussian smearing of 0.15 eV and no spin. For each face the learned potential PET-MAD proposed structures, from a basin-hopping search of the registry and the outermost atoms' places, at one orientation of the electrode. Where it found several low ones, they were ranked by three DFT steps each, in a film of 6 cation planes whose middle was held as in the bulk. The whole stack's atoms and its third cell vector were then relaxed in r²SCAN+rVV10, with PET-MAD proposing the steps. Every other method is a single point on that structure. A barrier is the distance from the Fermi level to the film's band edge, extrapolated to its outermost cations along the straight line of the electrostatic potential at its middle's atoms, whose slope is the field. In a polar (001) fluorite that line is fitted with a tail from each face, which falls to 31% a plane, so its field is the one that the middle would have without the faces' distortions. r²SCAN+rVV10's edges are those of a crystal that repeats the film's middle, on a Γ-centred mesh and without spin–orbit coupling. Each other method's edges are those, moved by its difference from r²SCAN+rVV10 in the bulk. r²SCAN+rVV10, PBEsol, LDA and RPBE, whose gaps are too small, are each self-consistent in the whole stack. The values with HSE06's edges keep r²SCAN+rVV10's potential and Fermi level in the stack. The polarisation is the Berry phase of the crystal that repeats the middle, and the displacement field adds the electrons' response to the film's field, by PBEsol's optical permittivity. A layer's offset is null where it lacks a fifth or more of the bulk's anions. A contact is a pair within 1.2 times the sum of its covalent radii, and isn't a bond where anions lie between two metals.", "known_errors": "These ideal interfaces miss our marks against measured ones, which are rough, oxidised and full of defects. Our 52 barriers with HSE06's edges are a mean of 0.6 eV (28%) off, counting three that we couldn't calculate as wholly wrong, and their changes between electrodes 0.47 eV (94%), with 71% of signs right. In GaN the Fermi level always came out too near the valence band, by up to 1.2 eV. In our own tests, HSE06 in the whole stack differed from its edges alone by a mean of 0.15 eV, and by up to 0.7 (25%). An electrode twice as thick moved two stacks' barriers by up to 0.07 eV (3%), and Quantum ESPRESSO matched VASP's PBEsol barriers to a mean of 0.01 eV (under 1%). The barriers' changes on switching also miss our mark. Eight are a mean of 0.7 eV (130%) from measured ones, which is worse than guessing no change. SrRuO₃'s screening length on BaTiO₃ is 2.1 and 3.4 times two measured ones. An electrode twice as thick moved two stacks' changes by 0.05 eV (14 and 10%). Faces of nearly the same energy can have very different barriers, and the search can miss a lower one. Between HfO₂, Hf₀.₅Zr₀.₅O₂ and ZrO₂ on one electrode, beyond the usual shift between those films, 30% of the barriers differed by over 0.25 eV (14% of their mean), and the worst by 2.5 eV, which can reverse the change on switching. So such a difference may come from the face that was found, and not from the film or electrode.", "numerical_checks": "The relaxation took 23 DFT points, and left a largest force of 0.039 eV/Å. A single point with spin ended with no moment over 0.05 µB.", "doubts": ["Some of these results are doubtful; see the notes after them."], "the_film's_bulk": {"lattice": "stress-free", "atoms_in_its_cell": 12, "that_cell's_r²SCAN+rVV10_edges_A": [5.245, 5.035, 5.057], "angles_deg": [90.0, 90.0, 90.0], "gaps_eV": {"r²SCAN+rVV10": 4.59, "PBEsol": 4.03, "LDA": 3.97, "RPBE": 4.14, "TASK": 5.33, "HSE06": 5.75}, "the_polar_phase's_r²SCAN+rVV10_polarisation_across_the_film_uC_per_cm2": 54.7, "its_PBEsol_optical_permittivity": 5.22}, "the_electrodes": {"crystal": "rock-salt TaN", "face": "N-ended TaN(111)", "r²SCAN+rVV10_bulk_a_b_c_A": [4.387, 4.387, 4.387], "principal_strains_to_fit_the_film_percent": [-2.4, -2.6], "atomic_planes": 7, "atoms_in_its_first_plane": {"N": 10}}, "polarised_upwards": {"outcome": "Its middle is no longer one crystal: its layers differ, or its cells side by side do, as in domains. So no barrier or polarisation is given.", "between_the_outermost_cation_planes_A": 17.43, "r²SCAN+rVV10_cation_planes_from_the_bottom": {"height_A": [0.0, 2.47, 4.99, 7.51, 10.03, 12.54, 15.01, 17.43], "cations'_offset_above_their_layer's_anions_A": [null, 0.53, 0.54, 0.55, 0.55, 0.56, 0.56, null], "that_offset_in_the_bulk_A": [0.29, 0.29, 0.29, 0.29, 0.29, 0.29, 0.29, 0.29], "states_at_the_Fermi_level_per_eV_and_cation": [0.0011, 6.1e-05, 4.6e-06, 5.4e-07, 5.2e-06, 5.1e-05, 0.00052, 0.014], "nearest_phase_of_each_pair_of_neighbouring_layers": ["polar upwards, but distorted", "polar upwards, but distorted", "polar upwards, but distorted", "polar upwards, but distorted", "polar upwards, but distorted", "polar upwards, but distorted", "polar upwards, but distorted"], "cations'_mean_Bader_charge_e": [2.63, 2.67, 2.67, 2.67, 2.67, 2.67, 2.67, 2.59]}, "r²SCAN+rVV10_interfaces": {"bottom": {"outermost_cations_to_the_electrode's_first_plane_A": 3.88, "that_plane's_buckling_A": 0.2, "outermost_non-metals'_heights_beyond_those_cations_A": {"O": [1.32, 1.34, 1.36, 1.36, 1.62, 1.63]}, "contacts_from_the_film_to_the_electrode": [{"pair": "O–Ta", "per_nm2": 7.6, "shortest_and_mean_A": [1.92, 1.97]}, {"pair": "Hf–Ta", "per_nm2": 5.0, "shortest_and_mean_A": [3.12, 3.66]}, {"pair": "Zr–Ta", "per_nm2": 5.0, "shortest_and_mean_A": [3.24, 3.77]}], "the_film_is_reconstructed_here": "Its atoms under the outermost cations lie up to 1.2 Å from the bulk's sites.", "Bader_charge_of_the_electrode's_nearer_half_e_per_nm2": 3.26, "outermost_non-metals'_mean_Bader_charges_e": {"O": -1.26}, "search": "PET-MAD relaxed 192 structures, and DFT tried 4. In J/m² over the chosen one they had 0.00, 0.01, 0.20, 0.13 in r²SCAN+rVV10, roughly, and 0.00, 0.01, 0.14, 0.16 on PET-MAD."}, "top": {"outermost_cations_to_the_electrode's_first_plane_A": 1.88, "that_plane's_buckling_A": 0.35, "outermost_non-metals'_heights_beyond_those_cations_A": {"O": [-0.62, -0.54, -0.33, -0.24, 0.17, 0.23]}, "contacts_from_the_film_to_the_electrode": [{"pair": "Zr–N", "per_nm2": 8.8, "shortest_and_mean_A": [2.11, 2.48]}, {"pair": "O–Ta", "per_nm2": 2.5, "shortest_and_mean_A": [2.11, 2.11]}, {"pair": "Hf–N", "per_nm2": 8.8, "shortest_and_mean_A": [2.18, 2.45]}, {"pair": "Zr–Ta", "per_nm2": 12.6, "shortest_and_mean_A": [2.98, 3.53]}, {"pair": "Hf–Ta", "per_nm2": 10.1, "shortest_and_mean_A": [3.13, 3.4]}], "the_film_is_reconstructed_here": "Its atoms under the outermost cations lie up to 1.4 Å from the bulk's sites.", "Bader_charge_of_the_electrode's_nearer_half_e_per_nm2": -3.94, "outermost_non-metals'_mean_Bader_charges_e": {"O": -1.27}, "search": "PET-MAD relaxed 192 structures, and DFT tried 4. In J/m² over the chosen one they had 0.18, 0.00, 0.24, 0.23 in r²SCAN+rVV10, roughly, and -0.05, 0.00, 0.00, 0.01 on PET-MAD."}}, "r²SCAN+rVV10_structure": {"formula": "O96Hf24Zr24N40Ta30", "cell_A": [[5.245, 0.0, 0.0], [0.005, 15.105, 0.0], [0.796, -1.173, 30.569]], "only_these_atoms_are_printed": "those from 0.7 Å inside the outermost cations' planes to 3.7 Å outside", "atoms_x_y_z_A": "Ta 4.92 14.27 -2.95; Ta 2.36 3.83 -2.93; Ta 4.94 8.14 -2.87; O 3.71 7.34 -1.63; O 0.90 14.94 -1.62; O 3.65 3.70 -1.36; O 0.81 8.69 -1.36; O 3.88 13.76 -1.34; O 1.17 3.74 -1.32; O 0.92 11.79 -0.53; O 3.53 10.68 -0.51; Zr 2.74 12.44 -0.09; Hf 5.10 4.70 -0.05; Zr 2.53 7.49 -0.05; Hf 0.11 10.09 0.03; Zr 2.51 2.60 0.06; Hf 5.18 14.91 0.10; O 0.78 6.45 0.46; O 3.41 0.83 0.52; O 3.41 5.78 0.63; O 0.78 1.58 0.65; O 2.10 11.68 16.81; O 4.74 10.92 16.89; O 4.89 0.46 17.10; O 2.23 6.87 17.19; Hf 0.24 2.33 17.31; Zr 3.08 14.77 17.38; Zr 2.82 4.99 17.42; Hf 0.35 7.58 17.44; Zr 2.95 10.04 17.47; Hf 0.36 12.60 17.57; O 2.16 1.49 17.60; O 4.82 5.68 17.66; N 4.00 13.16 19.06; N 1.33 14.50 19.22; N 1.24 8.64 19.26; N 1.26 11.66 19.32; N 0.96 2.86 19.33; N 1.51 5.63 19.35; N 3.72 4.06 19.36; N 3.94 7.27 19.39; N 3.94 1.03 19.40; N 3.77 10.13 19.41; Ta 1.98 1.21 19.69; Ta 4.87 5.62 19.77; Ta 2.37 13.19 20.37; Ta 2.20 7.20 20.46; Ta 4.70 14.62 20.48; Ta 4.78 11.55 20.51; Ta 2.00 10.20 20.53; Ta 4.80 8.78 20.59; Ta 4.56 2.65 20.65; Ta 2.14 4.07 20.68"}}, "notes_on_the_results": {"doubts": ["In this stack, the film didn't keep its starting state throughout. Its middle is no longer one crystal: its layers differ, or its cells side by side do, as in domains. So no barrier or polarisation is given.", "In this stack, the bottom electrode's plane 2, counted from the film, rearranged, with atoms 0.9 Å (rms) from its crystal's sites."]}, "run_times": ["r²SCAN+rVV10 relaxation of the film's bulk crystal in VASP (12 atoms): 974 s on 32 vCPUs (AMD EPYC).", "r²SCAN+rVV10, PBEsol, LDA, RPBE, TASK band edges of the film's bulk crystal in VASP (12 atoms): 110 s on 32 vCPUs (AMD EPYC).", "HSE06 band edges of the film's bulk crystal in VASP (12 atoms): 2,856 s on 32 vCPUs (AMD EPYC).", "r²SCAN+rVV10 Berry phases and PBEsol optical permittivity of the film's bulk crystal in VASP (12 atoms): 1,084 s on 32 vCPUs (AMD EPYC).", "r²SCAN+rVV10 relaxation of an electrode's bulk crystal in VASP (8 atoms): 528 s on 16 vCPUs (AMD EPYC).", "search for an interface's structure with the learned potential PET-MAD, 2 runs (142 atoms): 1,009 to 1,019 s each on 32 vCPUs (AMD EPYC).", "first relaxation of a capacitor with the learned potential PET-MAD, 8 runs (178 to 214 atoms): 21 to 53 s each on 8 vCPUs (AMD EPYC, Intel Xeon).", "r²SCAN+rVV10 relaxation of a capacitor in VASP, with steps from PET-MAD, 11 runs (178 to 214 atoms): 1,961 to 9,153 s each on 32 vCPUs (AMD EPYC, Intel Xeon).", "r²SCAN+rVV10 single point of a capacitor in VASP, with Bader charges by critic2 (214 atoms): 2,321 s on 32 vCPUs (AMD EPYC).", "PBEsol, LDA, RPBE single points of a capacitor in VASP (214 atoms): 2,313 s on 32 vCPUs (AMD EPYC).", "PBEsol single point of a capacitor in VASP (214 atoms): 2,613 s on 32 vCPUs (AMD EPYC).", "r²SCAN+rVV10 single point of a capacitor with spin in VASP (214 atoms): 2,803 s on 32 vCPUs (Intel Xeon).", "TASK single point of a capacitor in VASP (214 atoms): 1,927 s on 32 vCPUs (AMD EPYC).", "fit of a crystal to the film's middle: 2 s on 32 vCPUs (AMD EPYC)."]}